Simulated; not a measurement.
{"formula": "MnGe", "space_group": "P2_13", "property": "vacancy", "of": {"defect": "Ge vacancy", "charge": 0}, "method": {"name": "r²SCAN supercell, relaxed in a fixed cell", "program": "dft", "known_error": "In 25 pure metals the vacancy's energy was 0.3 eV from the measured one on average and up to 1.1 eV off; no alloy or metallic compound was checked, and of magnetic compounds only two oxides, whose O vacancies were 0.3 and 0.9 eV too high."}, "notes": ["It is in an antiferromagnetic supercell of 64 atoms that repeats every 9.7 Å.", "The remaining notes are on the crystal's structure and ground state.", "A real form can lie above another if it is made at high pressure or temperature. DFT can also misrank two forms, as r²SCAN puts rutile above anatase, and hcp Co above bcc.", "A non-collinear magnetic order, of which none was calculated, may be lower.", "r²SCAN can give a metal moments that are too large, or that the real one lacks, and can choose the wrong order.", "r²SCAN's large moments on Mn made several metals' volumes over 5% too large in our tests."], "caution": "Some of these results are doubtful; see the notes after them.", "structure": {"cell": {"a": 4.855}, "sites": [["Mn", "4a", 0.3619, 0.3619, 0.3619], ["Ge", "4a", 0.6558, 0.6558, 0.6558]], "relaxed_in": "r²SCAN", "starting_structure": "a calculated one from the Materials Project"}, "values": {"formation_energy_with_its_atom_put_in_its_element_eV": 0.74, "the_same_with_no_atom_moved_eV": 0.98, "element_as": "Ge (space group Fd-3m)", "change_of_net_moment_muB": 0.6}, "ground_state": {"method": "r²SCAN", "program": "dft", "energy_above_hull_meV_per_atom": 88, "magnetic_order": "antiferromagnetic"}, "notes_on_the_results": {"notes": ["A magnetic order or a slight distortion makes its Ge atoms unlike, and this is the cheapest that was calculated.", "Relaxing moves the nearest atoms: 7 Mn by 0.03 Å outwards on average.", "A learned potential (PET-OMat) gave DFT its first guesses, and found no other low minimum by pushing the atoms around this vacancy. Also relaxed: another Ge from its first guess, 0.03 eV higher (its largest move is Ge's 0.17 Å); another Ge from a pushed guess, 0.10 eV higher (its largest move is Mn's 2.28 Å and its shortest new contact is Mn–Mn at 2.71 Å).", "The crystal lies above a mixture that has elemental Ge, so Ge's chemical potential in it may be above the element's, which would raise the energy by as much.", "The remaining notes are on the crystal's structure and ground state.", "Another structure of this formula, one built by analogy with a form of NiGe, in space group P6_3/mmc, lies 57 meV per atom below the crystal.", "In its magnetic order, a distortion strains the crystal by up to 1.0% and shifts atoms by up to 0.04 Å, which is averaged out in the structure that is given."]}, "run_times": {"this_property": ["The learned potential PET-OMat, relaxations of a supercell with a vacancy (63 atoms, 2 defect positions): 23 s on 16 vCPUs (Intel Xeon).", "r²SCAN relaxation in a fixed cell, 4 runs (16 k-points, spin-polarised): from 2.1 min (63 atoms, 4 steps) to 3.8 min (63 atoms, 5 steps) on 16 vCPUs (AMD EPYC), summing to 12 min.", "r²SCAN single point, 6 runs (spin-polarised): from 50 s (16 atoms, 576 k-points) to 12 min (63 atoms, 144 k-points) on 16 vCPUs (AMD EPYC), summing to 38 min.", "r²SCAN single point (16 atoms, 64 k-points, spin-polarised): 27 s on 4 vCPUs (AMD EPYC).", "Together these used 13 vCPU-hours.", "Its runs, timed or not, include those on the perfect crystal, but not any shared ones behind its element's energy."]}}